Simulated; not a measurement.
{"formula": "UPtAl", "space_group": "P-62m", "property": "orbital make-up of the electronic states", "method": {"name": "r²SCAN, with Löwdin's projections of the states", "program": "our DFT code", "known_error": "In our tests on 61 crystals, our DFT code and VASP agreed within 0.05 eV on a centre and 1 point on a share nine times in ten, but another choice of orbitals often changes a share by 10 to 60% of itself, and typically moves a centre by 0.1 eV, or by 0.3 for an early metal's d and 0.7 for a metal's p."}, "notes": ["Our DFT code projects the states on free atoms' orbitals, made orthogonal by Löwdin's method, and our own script averages over energy, so counts and shares are approximate.", "A shell's centre is the mean energy of the middle 80% of its filled states, over all its element's atoms, and its marks are the means around their 10% and 90% points. Its count includes its share of the bonds, so a formally empty shell has one too.", "Energies are from the Fermi level, and states are counted down to −12 eV, or −17 for U 6d and Al 3p. A shell may have gaps between its marks, so its centre is a mean and needn't be a level. Weight in a distant band can pull a mark far out, and the centre too.", "In reality the 5f states of U are much changed by spin–orbit coupling and by correlation, which are left out, so their figures are only a rough guide.", "Densities of states are of both spins, and are converged to about 5%, except beside narrow peaks and in dips. Those at the Fermi level are averaged over about 0.1 eV, so beside a steep edge they take in its tail.", "The rest of the states lies in shells that aren't named, such as most elements' outer s, or in no orbital, as between the atoms. Most metals' empty p shells aren't projected on, so their neighbours' counts and shares take in part of that weight.", "The d shell of U is wide enough to take in part of the neighbours' states, so its weight in the filled states and at the Fermi level can be too high.", "These states are calculated without spin–orbit coupling, which would split Pt 5d.", "The remaining notes are on the crystal's structure and ground state.", "A partly filled 5f shell has several states in r²SCAN, and a calculation can end in one that is up to 0.1 eV per atom above the lowest, with another gap and another ranking of the magnetic orders. In our tests, r²SCAN's volumes for metals with moments on uranium ran from 4% too small to 7% too large.", "DFT can miss strong correlation in the 5f bands of uranium, so the real states at the Fermi level may be quite different.", "r²SCAN can give a metal moments that are too large, or that the real one lacks, and can choose the wrong order."], "caution": "The crystal's structure or ground state is in some doubt; see the notes after the results.", "values": {"filled_shells": {"U 6d": {"electrons_per_atom": 2.8, "centre_eV": -3.09, "lower_mark_eV": -6.0, "upper_mark_eV": -0.5}, "U 5f": {"electrons_per_atom": 2.9, "centre_eV": -0.78, "lower_mark_eV": -3.0, "upper_mark_eV": -0.2}, "Pt 5d": {"electrons_per_atom": 8.7, "centre_eV": -4.31, "lower_mark_eV": -5.4, "upper_mark_eV": -3.0}, "Al 3p": {"electrons_per_atom": 2.0, "centre_eV": -3.08, "lower_mark_eV": -6.5, "upper_mark_eV": -0.5}}, "states_at_the_fermi_level_per_eV_per_atom": 0.57, "mean_states_per_eV_per_atom_in_ranges_from_the_fermi_level": {"−1.5 to 0 eV": 1.06, "−0.3 to 0 eV": 0.81, "0 to 0.3 eV": 0.79, "0 to 1.5 eV": 1.43}, "shares_at_the_fermi_level_percent": {"U 5f": 60, "U 6d": 21, "Al 3p": 8, "Pt 5d": 6, "the rest": 6}, "states_at_the_fermi_level_per_eV_per_atom_of_its_element": {"U 6d": 0.36, "U 5f": 1.02, "Pt 5d": 0.1, "Al 3p": 0.14}}, "structure": {"cell": {"a": 7.077, "c": 4.129}, "sites": [["U", "3f", 0.4297, 0, 0], ["Pt", "1a", 0, 0, 0], ["Pt", "2d", "1/3", "2/3", 0.5], ["Al", "3g", 0.7676, 0, 0.5]], "relaxed_in": "r²SCAN", "starting_structure": "a calculated one from the Materials Project"}, "ground_state": {"method": "r²SCAN", "program": "our DFT code", "energy_above_hull_meV_per_atom": 0, "magnetic_order": "antiferromagnetic"}, "notes_on_the_results": {"notes": ["Within 1.5 eV of the Fermi level the density of states, per eV and atom and averaged over about 0.1 eV, is highest (2.80) at the upper end of that range. Within 1.5 eV of the Fermi level it is lowest (0.54) at −0.05 eV.", "The remaining notes are on the crystal's structure and ground state.", "The ground state's moments on uranium are the spins alone, without the orbital moments that spin–orbit coupling brings. The real moments on uranium, and their order, may be quite different, and in many such metals they vanish.", "In its magnetic order, a distortion strains the crystal by up to 0.4% and shifts atoms by up to 0.03 Å, which is averaged out in the structure that is given."]}, "run_times": {"this_property": ["Our DFT code, r²SCAN single point with density of states (18 atoms, 7×7×7 k-mesh, 12×12×12 k-mesh for the density of states, spin-polarised): 6.3 min on 16 vCPUs (AMD EPYC)."]}}